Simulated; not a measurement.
{"series": "Splitting the dimer of In(OiPr)Z2, in the gas", "what_changes": "the ligand Z", "about": "These values are gathered from the members' own records, and the series may have further members that aren't given here. A pair of members is compared in the methods that have both. The methods disagree on it if two put it in opposite orders, each by more than any stated margin, and it's otherwise too close to tell if one is within that margin. Signs are counted likewise. A percentage is null where the mean size is within the margin. Agreement between methods doesn't show that they're right.", "quantities": [{"quantity": "the reaction's enthalpy at 298 K, in kJ/mol", "methods_and_checks": ["Single points, in Gaussian bases, on PBE0-D3(BJ) structures, with shared vibrational and spin–orbit terms. CCSD(T) is in a triple-zeta basis, with MP2's correction to quadruple zeta. A member may never have been made. The check that follows covers only the members that are marked as within it. On 20 measured enthalpies of splitting dimers (halides of Li, Na, K, Al, Ga, In, Sn and Fe, and Al2Me6), ωB97M-V is off by a mean of 5 kJ/mol (3.1%), and passes the marks that were set beforehand."], "members": [{"member": "InH2(OiPr) (Z = H)", "note": "The dimer is bridged by 2 OiPr.", "ωB97M-V": 217.1, "PBE0-D3(BJ)": 205.0, "r²SCAN-D4": 212.7, "ωB97M(2)": 216.7, "CCSD(T)": 218.5}, {"member": "InMe2(OiPr) (Z = Me)", "note": "The dimer is bridged by 2 OiPr.", "ωB97M-V": 217.4, "PBE0-D3(BJ)": 203.9, "r²SCAN-D4": 210.9, "ωB97M(2)": 215.9, "CCSD(T)": 218.9}], "agreement": {"margin": 4.0, "all methods": {"on_each_member's_sign": {"agree": 2, "disagree": 0}, "on_each_pair's_order": {"agree": 0, "disagree": 0, "too_close_to_tell": 1}}, "PBE0-D3(BJ) against ωB97M-V": {"on_each_member's_sign": {"agree": 2, "disagree": 0}, "on_each_pair's_order": {"agree": 0, "disagree": 0, "too_close_to_tell": 1}, "mean_difference": -12.8, "mean_absolute_difference_as_percent_of_the_mean_size": 5.9, "mean_absolute_difference_in_changes_between_members_as_percent_of_their_mean_size": null}, "r²SCAN-D4 against ωB97M-V": {"on_each_member's_sign": {"agree": 2, "disagree": 0}, "on_each_pair's_order": {"agree": 0, "disagree": 0, "too_close_to_tell": 1}, "mean_difference": -5.45, "mean_absolute_difference_as_percent_of_the_mean_size": 2.5, "mean_absolute_difference_in_changes_between_members_as_percent_of_their_mean_size": null}, "ωB97M(2) against ωB97M-V": {"on_each_member's_sign": {"agree": 2, "disagree": 0}, "on_each_pair's_order": {"agree": 0, "disagree": 0, "too_close_to_tell": 1}, "mean_difference": -0.95, "mean_absolute_difference_as_percent_of_the_mean_size": 0.4, "mean_absolute_difference_in_changes_between_members_as_percent_of_their_mean_size": null}, "CCSD(T) against ωB97M-V": {"on_each_member's_sign": {"agree": 2, "disagree": 0}, "on_each_pair's_order": {"agree": 0, "disagree": 0, "too_close_to_tell": 1}, "mean_difference": 1.45, "mean_absolute_difference_as_percent_of_the_mean_size": 0.7, "mean_absolute_difference_in_changes_between_members_as_percent_of_their_mean_size": null}}}]}